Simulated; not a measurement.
{"step": "SiI3N(CH3)2* → N(CH3)2* + SiI3*", "face": "TiSi(210)", "about": "Part of a network of reactions for the thermal atomic layer deposition of TiSi on itself. The slab was cut from the crystal at rev-vdW-DF2's lattice (a = 6.520, b = 3.632, c = 4.994 Å), and is 8.2 Å thick, with its lowest 56% of atoms held and Si outermost. In rev-vdW-DF2 it had the lowest surface energy of 38 endings of 9 low-index faces that aren't polar, each in its smallest cell, at chemical potentials midway between those of the film's equilibria with its two neighbouring solids. In rev-vdW-DF2's tests of this slab with Cl, CO and an adatom, a finer k-mesh than the energies' moved an energy of adsorption by up to 0.005 eV (0.3%), a wider cell (where the site was the same) by 0.006 eV (0.4%), and more held layers by 0.03 eV (1.6%), where the percentages are of those energies' mean size.", "method": "Plane-wave PAW DFT in our DFT code. rev-vdW-DF2 made the structures and vibrations, from starts that learned potentials proposed, and r²SCAN+rVV10, optB88-vdW and RPBE are single points on those structures. optB88-vdW is close kin to rev-vdW-DF2, so their agreement shows little, and RPBE has no dispersion, so it binds large fragments too weakly. A star marks what is adsorbed. Each fragment is alone in its cell on a clean face, where a film that grows is crowded and rough. Energies are electronic, with no zero-point energy unless they say so. The slab is Ti32Si32, with its lowest 36 atoms held, in a cell of 0.97 nm² by 27.5 Å, with a dipole correction. Its k-mesh is 2×2 shifted for structures and 3×3 shifted for energies, which are extrapolated from a Gaussian smearing of 0.2 eV. Each energy had a search for lower electronic states. rev-vdW-DF2's also tested for a magnet, and the other methods have spin only where it found one. Wavenumbers are with the slab held still, so by the reduced mass the stretch of a bond to one of its atoms is too low, by up to about half where that atom is much the lighter. Reactants and products are each at their lowest found, and apart, from runs that aren't among those timed here. For a metal complex that any cycle doses, a whole silane, H2, O2, O3 and N2O, that is only among the forms in which it lands from the gas. Free molecules and solids were relaxed in rev-vdW-DF2 too, in cells and meshes of their own, and each method has one cutoff for them and the slab. Atoms count as bonded within 1.22 times the sum of their covalent radii plus 0.1 Å, and hollows of different stacking aren't told apart.", "search": "The learned potential PET-MAD began 36 scans and 80 guesses with the bonds half made, and refined the lowest. Another learned potential climbed from 32 copies of the lowest tops. DFT tried 2 of the lowest paths, and a lower one may exist. Moves between sites and conformers are taken to be faster than the step. One calculator jumped between all these structures, which is the likely cause of any warning on its trajectory's energy.", "known_errors": ["Against 15 barriers of small molecules on Ru, Rh, Ir and NiAl, derived from measurements (three are those of functionals that match molecular beams, one of them RPBE), the mean absolute error was 0.41 eV (46% of the mean size) in rev-vdW-DF2, 0.50 (55%) in r²SCAN+rVV10, 0.35 (39%) in optB88-vdW and 0.16 (18%) in RPBE. On average rev-vdW-DF2 put the 7 from the gas 0.56 eV (77%) too low, the 5 splittings on the surface 0.29 eV (31%) too low and the 3 recombinations 0.28 eV (22%) too high. In rev-vdW-DF2, 29 differences between them of over 0.2 eV (0.87 on average) were 58% off, and 86% had the right sign. So rev-vdW-DF2 missed our pass mark (0.2 eV and 25%, with differences under 50% off and 85% right in sign). RPBE met it. Trends between faces are barely tested. No measured case had a halogen, a precursor or a large ligand, or was on Mo or a silicide.", "A random 162 steps were searched again on PET-MAD alone, about three times as hard and from another seed. In rev-vdW-DF2 its top was over 0.1 eV lower (about 14% of a typical barrier) in 24, and that much higher in 11. Only 10 of the lower ones were converged saddles that lead to the products, and those were at most 0.5 eV lower.", "As a test of the program alone, VASP made r²SCAN+rVV10 single points on the same structures for 1099 steps of smaller fragments without spin. Its barriers differed from our DFT code's by a mean 0.004 eV (0.6% of their mean size), and by at most 0.03."], "outcome": "On the lowest proposed path DFT couldn't converge this step's saddle, so the barrier is only an estimate, which may be too high or too low. The top is no stationary point: DFT relaxed it with its reacting coordinates held where PET-MAD's path was highest, and with springs on any other bond within the adsorbate that was about to part. ", "reaction_energy_eV": {"rev-vdW-DF2": -1.19, "r²SCAN+rVV10": -0.95, "optB88-vdW": -1.17, "RPBE": -0.68, "range": "0.51 eV, 51% of their mean size (0.24 eV without RPBE)", "signs": "agree"}, "in_rev-vdW-DF2": {"apart": {"SiI3N(CH3)2*": "I to 1 Ti (×2)", "N(CH3)2*": "N to 1 Si and 1 Ti", "SiI3*": "I to 1 Ti (×3); Si to 1 Si"}, "at_the_top": {"bonds_to_the_slab_Å": {"N5–Ti(s)": [2.07], "C6–Ti(s)": [2.6], "Si10–Si(s)": [2.53], "I11–Ti(s)": [2.81], "I13–Ti(s)": [2.86]}, "own_bonds_Å": {"C1–N5": 1.46, "N5–C6": 1.44, "C6–H7": 1.14, "Si10–I11": 2.75, "Si10–I12": 2.59, "Si10–I13": 2.69}, "bader_charge_e": -1.05, "bader_charges_e": {"C1": 0.29, "N5": -1.07, "C6": 0.25, "Si10": 0.65, "I11": -0.39, "I12": -0.4, "I13": -0.41}, "work_function_eV": {"clean": 4.59, "with_it": 4.77}, "d_band_centre_of_the_bonded_atoms_when_clean_eV": 1.02, "largest_move_of_a_slab_atom_Å": 0.28, "wavenumbers_cm-1": "18 26 29 33 40 58 74 83 85 93 105 163 185 207 229 238 276 290 298 310 493 890 1011 1025 1064 1107 1178 1331 1379 1393 1419 1428 1438 2482 2767 2814 2928 2952 3007", "structure_Å": "C1 0.00 0.00 2.38; H2 0.02 0.44 3.39; H3 0.46 -1.01 2.45; H4 -1.05 -0.12 2.07; N5 0.72 0.85 1.43; C6 2.02 1.21 1.93; H7 2.81 0.43 1.68; H8 2.07 1.28 3.03; H9 2.35 2.21 1.54; Si10 -0.47 3.76 2.55; I11 -3.01 2.71 2.53; I12 0.51 3.13 4.86; I13 0.36 6.32 2.44; Ti(s) 0.20 0.99 -0.57; Ti(s) 3.26 1.21 -0.35; Si(s) -0.54 3.57 0.03; Ti(s) -2.80 2.34 -0.25; Ti(s) 1.01 5.72 -0.28"}}, "notes": ["SiI3N(CH3)2* is taken as it lands from the gas, with no full bond from its Si to the slab. A form with one may be much lower, and may be the one in which it lands on another face.", "Past the top further bonds part, to give N(CH3)2* + SiI* + 2 I*, so the path doesn't end at the equation's products, and any backward rate follows only from detailed balance."], "run_times": ["a search for a fragment's poses with the learned potential PET-MAD (77 atoms): 557 s on 16 vCPUs (AMD EPYC).", "a search for a step's saddles with the learned potential PET-MAD (77 atoms): 2,519 s on 16 vCPUs (AMD EPYC).", "rev-vdW-DF2 search for a saddle and its ends in our DFT code, with the learned potential PET-MAD choosing the steps (77 atoms): 7,218 s on 16 vCPUs (Intel Xeon).", "rev-vdW-DF2 relaxation of a slab in our DFT code (64 atoms): 52 s on 16 vCPUs (Intel Xeon).", "rev-vdW-DF2 single point on a slab in our DFT code, with a search for lower electronic states, 3 runs (64 to 77 atoms): 33 to 312 s each on 16 vCPUs (AMD EPYC, Intel Xeon).", "r²SCAN+rVV10 single point on a slab in our DFT code, with a search for lower electronic states, 2 runs (64 to 77 atoms): 89 to 294 s each on 16 vCPUs (AMD EPYC, Intel Xeon).", "optB88-vdW single point on a slab in our DFT code, with a search for lower electronic states, 2 runs (64 to 77 atoms): 43 to 134 s each on 16 vCPUs (Intel Xeon).", "RPBE single point on a slab in our DFT code, with a search for lower electronic states, 2 runs (64 to 77 atoms): 33 to 43 s each on 16 vCPUs (AMD EPYC, Intel Xeon).", "searches for saddles and their ends with a learned potential, and not DFT (77 atoms): 28 s on one shared H100.", "rev-vdW-DF2 force constants of an adsorbate by finite differences in our DFT code, 3 runs (77 atoms): 190 to 601 s each on 16 vCPUs (AMD EPYC, Intel Xeon)."]}